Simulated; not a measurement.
{"formula": "PbBi2S4", "space_group": "Pnma", "property": "relaxed structure and ground state", "method": {"name": "r²SCAN", "program": "dft", "spin_orbit_shift_from": {"band gap": "r²SCAN+SOC", "formation energy": "r²SCAN+SOC"}, "in_general": "The crystal is relaxed with density functional theory in a plane-wave PAW code, using r²SCAN, a meta-GGA functional, with spin. DFT starts from a learned potential's guess (PET-MAD or PET-OMat) where that lies near the starting structure, and from the starting structure too where the guess goes far. A few collinear magnetic orders are tried wherever a moment survives, and the relaxation keeps the starting symmetry unless such an order lowers it. All this is at 0 K, for perfectly ordered crystals, without zero-point energy, spin–orbit coupling, a Hubbard U or long-range dispersion forces.", "caveats": ["The edges weren't searched for, so the gap with spin–orbit coupling may be narrower."]}, "structure": {"cell": {"a": 12.212, "b": 4.052, "c": 14.76}, "sites": [["Pb", "4c", 0.2273, 0.25, 0.1625], ["Bi", "4c", 0.0762, 0.25, 0.897], ["Bi", "4c", 0.0737, 0.25, 0.3919], ["S", "4c", 0.0037, 0.25, 0.2128], ["S", "4c", 0.0727, 0.25, 0.5868], ["S", "4c", 0.2763, 0.25, 0.8075], ["S", "4c", 0.3606, 0.25, 0.523]], "relaxed_in": "r²SCAN", "starting_structure": "a measured one from the Crystallography Open Database", "before_relaxation": {"space_group": "Pnma", "cell": {"a": 11.802, "b": 4.076, "c": 14.569}, "sites": [["Pb", "4c", 0.2467, 0.25, 0.1526], ["Bi", "4c", 0.0681, 0.25, 0.8906], ["Bi", "4c", 0.1019, 0.25, 0.4053], ["S", "4c", 0.0174, 0.25, 0.2117], ["S", "4c", 0.0532, 0.25, 0.5931], ["S", "4c", 0.2587, 0.25, 0.7972], ["S", "4c", 0.3356, 0.25, 0.5161]]}}, "values": {"volume_Å3_per_atom": 26.08, "density_g_per_cm3": 6.85, "formation_energy_eV_per_atom": -0.496, "cohesive_energy_eV_per_atom": 3.24, "band_gap_eV": 1.26, "least_direct_gap_eV": 1.48, "formation_energy_with_spin_orbit_eV_per_atom": -0.364, "band_gap_with_spin_orbit_eV": 0.8, "magnetic_order": "none"}, "measured": ["Measured at an unlisted temperature: a = 11.802 Å, b = 4.076 Å and c = 14.569 Å (Olsen et al., Physics and Chemistry of Minerals, 2007; COD 9010916). The relaxed volume is 4.2% larger. In the measured cell, the relaxed fractional coordinates put the farthest atom 0.39 Å from its measured place."], "notes_on_the_results": {"notes": ["Relaxed PbBi₂S₄: space group Pnma, 28 atoms in the primitive cell, 26.08 Å³ per atom, 6.85 g/cm³", "Neighbours: Pb has 7 S at 2.83 to 3.36 Å [1 more S at 3.85 Å]. Bi1 has 6 S at 2.77 to 2.89 Å [BiS₆ octahedron, angles 85 to 94°]. Bi2 has 6 S at 2.72 to 3.00 Å [BiS₆ octahedron, uneven bonds, angles 78 to 115°]. S1 has 3 Bi (2 at 2.77 and 1 at 2.78 Å) and 1 Pb at 2.83 Å. S2 has 3 Bi (2 at 2.72 and 1 at 2.88 Å) and 2 Pb at 3.36 Å. S3 has 3 Bi (1 at 2.78 and 2 at 3.00 Å) and 2 Pb at 2.95 Å. S4 has 3 Bi (2 at 2.86 and 1 at 2.89 Å) and 2 Pb at 3.08 Å. The shortest Pb–Bi distance is 3.87 Å.", "DFT ends in this structure both from the starting structure and from a learned potential's guess.", "Formation energy: −0.496 eV per atom, from fcc Pb (space group Fm-3m), rhombohedral Bi (space group R-3m) and orthorhombic S₈ (space group Fddd).", "Magnetism: no moments survive from a start with parallel spins.", "Band gap (r²SCAN): 1.26 eV, indirect, from a point near k = (0, 0.45, 0) to Γ. The least direct gap is 1.48 eV, at a point near k = (0, 0, 0.28). Here k is in the reciprocal axes of the conventional cell.", "Band gap in r²SCAN, with spin–orbit coupling: 0.80 eV, against 1.26 eV without it. The edges weren't searched for, so the gap with it may be narrower. With it the least direct gap is 0.98 eV. The gaps alone don't show whether the coupling has inverted the bands.", "In r²SCAN the coupling raises the formation energy by 0.132 eV per atom, to −0.364."]}, "run_times": {"this_calculation": ["The learned potential PET-MAD, first guess at the structure, which DFT may not use (28 atoms): 10 s on 4 vCPUs (AMD EPYC).", "r²SCAN single point, 3 runs (28 atoms): from 11 s (8 k-points) to 98 s (12 k-points, spin-polarised) on 4 vCPUs, summing to 3.4 min.", "r²SCAN single point (28 atoms, 81 k-points): 12 s on 16 vCPUs (AMD EPYC).", "r²SCAN relaxation, 2 runs (28 atoms, 12 k-points): 20 s (9 steps) and 36 s (11 steps) on 16 vCPUs (AMD EPYC).", "r²SCAN single point with band energies, 3 runs (28 atoms, 12 k-points): from 11 s (bands at 38 k-points) to 20 s (bands at 13 k-points) on 16 vCPUs, summing to 46 s.", "r²SCAN single point with band energies (28 atoms, 12 k-points, bands at 7 k-points): 21 s on 4 vCPUs (AMD EPYC).", "r²SCAN+SOC single point with band energies (28 atoms, 8 k-points, bands at 13 k-points): 41 s on 16 vCPUs (Intel Xeon).", "Together these used 57 vCPU-minutes."]}}